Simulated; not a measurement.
{"formula": "ErV2Ga4", "space_group": "I4/mmm", "property": "electric field gradients and quadrupole couplings", "method": {"name": "r²SCAN", "program": "our DFT code", "known_error": "In our tests on 74 crystals, none a known magnet or with a U, 83 quadrupole couplings lay typically 10% from the measured ones, but small ones can be far off, and in four salts with nearly degenerate d orbitals Fe's Mössbauer splittings were mostly 1.6 to 3 times too large."}, "notes": ["The gradients are for atoms at rest. Vzz is the tensor's principal value of largest size. A coupling is the size of eQVzz/h, for the isotope's tabulated quadrupole moment Q (Stone, IAEA, INDC(NDS)-0833, 2021).", "The gradients are those of the magnetic state, whose order, uneven filling of the orbitals or slight distortion can give a site a gradient or an asymmetry that the structure's symmetry forbids. Where it makes a site's atoms differ, the largest is given. An NQR line leaves out the hyperfine field of that order, which would split it.", "In our tests on five metals of lanthanides with 4f in the core, each relaxed in both codes, our DFT code's and VASP's gradients at atoms other than the lanthanide and Pt differed by up to a quarter, and small ones and their asymmetries by more.", "Any hyperfine field from the 4f moments of Er is left out.", "The remaining notes are on the crystal's structure and ground state.", "Er is calculated as trivalent, with its 4f electrons held in the core, so their moment and levels are left out. Its PAW file is pslibrary's, regenerated with an added f projector that was set by agreement with VASP."], "caution": "Some of these results are doubtful; see the notes after them.", "values": {"sites": {"Er": {"Vzz_1e21_V_per_m2": null}, "V": {"Vzz_1e21_V_per_m2": -4.63, "asymmetry": 0.0, "isotope": "51V", "quadrupole_coupling_size_MHz": 5.83, "highest_NQR_line_MHz": 1.25}, "Ga": {"Vzz_1e21_V_per_m2": -6.1, "asymmetry": 0.01, "Vzz_axis": "at right angles to c", "isotope": "69Ga", "quadrupole_coupling_size_MHz": 25.2, "highest_NQR_line_MHz": 12.6}}}, "structure": {"cell": {"a": 6.576, "c": 5.287}, "sites": [["Er", "2a", 0, 0, 0], ["V", "4d", 0, 0.5, 0.25], ["Ga", "8h", 0.3038, 0.3038, 0]], "relaxed_in": "r²SCAN", "starting_structure": "a measured one from the Crystallography Open Database"}, "ground_state": {"method": "r²SCAN", "program": "our DFT code", "energy_above_hull_meV_per_atom": 0, "magnetic_order_without_4f_moments": "antiferromagnetic"}, "notes_on_the_results": {"notes": ["In 10²¹ V/m², Vzz comes out as +13.1 (asymmetry 0.00) at Er. That isn't given as a value, since the 4f electrons are frozen as a round shell, which leaves out their own gradient.", "Among the atoms of Ga, Vzz lies along 2 different directions.", "By Löwdin's projections, Ga's p orbital along the axis of Vzz holds 0.89 electrons, and the two across it 0.76 each on average. These counts move charge from anions to cations, so they compare only between sites with like neighbours, and to about 0.03 electron. In our tests an imbalance of under 0.2 electron followed the gradient poorly.", "At V, a coarser mesh of k-points may change the gradient by up to a quarter, or by 0.04 × 10²¹ V/m² where it is small.", "The remaining notes are on the crystal's structure and ground state.", "Only some starts reach its moments, and DFT often gives such a metal moments that the real one lacks, so this one's may not be real."]}, "run_times": {"this_property": ["Our DFT code, r²SCAN single point with electric field gradients, 2 runs (14 atoms, spin-polarised): 14 s (384 k-points) and 26 s (784 k-points) on 16 vCPUs (AMD EPYC).", "Our DFT code, r²SCAN single point (14 atoms, 384 k-points, spin-polarised): 21 s on 16 vCPUs (AMD EPYC).", "Together these used 16 vCPU-minutes."]}}